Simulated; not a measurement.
{"series": "Adsorption of the hydrides of C, N, O and F on graphite(0001), beyond DFT", "what_changes": "the element", "about": "These values are gathered from the members' own records, and the series may have further members that aren't given here. A pair of members is compared in the methods that have both. The methods disagree on it if two put it in opposite orders, each by more than any stated margin, and it's otherwise too close to tell if one is within that margin. Signs are counted likewise. A percentage is null where the mean size is within the margin. Agreement between methods doesn't show that they're right.", "quantities": [{"quantity": "adsorption energy, in eV", "methods_and_checks": ["Plane-wave PAW DFT, with one adsorbate in a periodic slab's cell. A learned potential proposed the poses, r²SCAN+rVV10 relaxed the best, and the other functionals took its lowest structure, which they relaxed again on metals and left as it was elsewhere, so another form may be lower in them. Each value is for the lowest structure found in which the adsorbate stays whole, counted from the clean slab and the free adsorbate, and is negative for binding. A member that reacted in every start, or in effect in its lowest structure, is missing. Reactions weren't searched for and no barrier was calculated, so a member with no remark on a lower product may be only metastable too. Members can also differ in their cell, as each one's coverage shows, and unlike surfaces in their slab's thickness and in how fully they're ended. The methods beyond DFT are single points on r²SCAN+rVV10's structures. The RPA takes the whole slab and PBEsol's orbitals, and rSE adds renormalised single excitations. A CCSD(T)-corrected value is RPA+rSE's on the slab, or failing that r²SCAN+rVV10's, plus CCSD(T)'s difference from it on a capped cluster."], "members": [{"member": "NH3", "note": "0.8 per nm²; no bond to the surface; in RPA its class passed our check against measurements", "RPA": -0.09, "r²SCAN+rVV10": -0.15, "rev-vdW-DF2": -0.13, "RPBE-D3": -0.15}, {"member": "H2O", "note": "0.8 per nm²; no bond to the surface; in RPA its class passed our check against measurements", "RPA": -0.09, "r²SCAN+rVV10": -0.14, "rev-vdW-DF2": -0.12, "RPBE-D3": -0.13}, {"member": "HF", "note": "0.8 per nm²; no bond to the surface; in r²SCAN+rVV10 its class is unchecked against measurements; in RPA its class is unchecked against measurements", "RPA": -0.07, "r²SCAN+rVV10": -0.15, "rev-vdW-DF2": -0.13, "RPBE-D3": -0.16}], "agreement": {"margin": 0.05, "all methods": {"on_each_member's_sign": {"agree": 3, "disagree": 0}, "on_each_pair's_order": {"agree": 0, "disagree": 0, "too_close_to_tell": 3}}, "r²SCAN+rVV10 against RPA": {"on_each_member's_sign": {"agree": 3, "disagree": 0}, "on_each_pair's_order": {"agree": 0, "disagree": 0, "too_close_to_tell": 3}, "mean_difference": -0.0633, "mean_absolute_difference_as_percent_of_the_mean_size": 76.0, "mean_absolute_difference_in_changes_between_members_as_percent_of_their_mean_size": null}, "rev-vdW-DF2 against RPA": {"on_each_member's_sign": {"agree": 3, "disagree": 0}, "on_each_pair's_order": {"agree": 0, "disagree": 0, "too_close_to_tell": 3}, "mean_difference": -0.0433, "mean_absolute_difference_as_percent_of_the_mean_size": 52.0, "mean_absolute_difference_in_changes_between_members_as_percent_of_their_mean_size": null}, "RPBE-D3 against RPA": {"on_each_member's_sign": {"agree": 3, "disagree": 0}, "on_each_pair's_order": {"agree": 0, "disagree": 0, "too_close_to_tell": 3}, "mean_difference": -0.0633, "mean_absolute_difference_as_percent_of_the_mean_size": 76.0, "mean_absolute_difference_in_changes_between_members_as_percent_of_their_mean_size": null}}}]}